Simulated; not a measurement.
{"formula": "C19H16ClNO3", "space_group": "P2_1", "property": "electric field gradients and quadrupole couplings", "method": {"name": "r²SCAN+rVV10", "program": "dft", "known_error": "In our tests on 74 crystals, 83 quadrupole couplings of various elements lay typically 10% from the measured ones, and within 25% four times in five, though small ones can be far off."}, "notes": ["The gradients are for atoms at rest. Vzz is the tensor's principal value of largest size. A coupling is the size of eQVzz/h, for the isotope's tabulated quadrupole moment Q (Stone, IAEA, INDC(NDS)-0833, 2021). A site's number counts its element's sites in the structure's order.", "Our tests had no ²H, and no ¹⁴N in a molecule. Where water or a CH₃, NH₃ or NH₄ group turns, a measured coupling is an average, and can be far smaller.", "The remaining notes are on the crystal's structure and ground state.", "In a crystal of molecules, the gap in r²SCAN+rVV10 was typically 35 to 45% narrower than by G₀W₀ in our tests."], "caution": "Some of these results are doubtful; see the notes after them.", "values": {"sites": {"C1": {"Vzz_1e21_V_per_m2": 2.65, "asymmetry": 0.15}, "C2": {"Vzz_1e21_V_per_m2": 2.73, "asymmetry": 0.09}, "C3": {"Vzz_1e21_V_per_m2": 2.7, "asymmetry": 0.36}, "C4": {"Vzz_1e21_V_per_m2": 2.89, "asymmetry": 0.26}, "C5": {"Vzz_1e21_V_per_m2": 2.62, "asymmetry": 0.22}, "C6": {"Vzz_1e21_V_per_m2": 3.28, "asymmetry": 0.26}, "C7": {"Vzz_1e21_V_per_m2": -3.62, "asymmetry": 0.74}, "C8": {"Vzz_1e21_V_per_m2": 3.0, "asymmetry": 0.12}, "C9": {"Vzz_1e21_V_per_m2": -0.96, "asymmetry": 0.42}, "C10": {"Vzz_1e21_V_per_m2": -3.07, "asymmetry": 0.68}, "C11": {"Vzz_1e21_V_per_m2": 0.81, "asymmetry": 0.64}, "C12": {"Vzz_1e21_V_per_m2": 0.68, "asymmetry": 0.72}, "C13": {"Vzz_1e21_V_per_m2": 2.46, "asymmetry": 0.42}, "C14": {"Vzz_1e21_V_per_m2": 3.22, "asymmetry": 0.22}, "C15": {"Vzz_1e21_V_per_m2": 3.31, "asymmetry": 0.31}, "C16": {"Vzz_1e21_V_per_m2": 5.08, "asymmetry": 0.19}, "C17": {"Vzz_1e21_V_per_m2": -0.63, "asymmetry": 0.96}, "C18": {"Vzz_1e21_V_per_m2": 3.37, "asymmetry": 0.27}, "C19": {"Vzz_1e21_V_per_m2": 3.04, "asymmetry": 0.09}, "H1": {"Vzz_1e21_V_per_m2": 2.85, "asymmetry": 0.07, "isotope": "2H", "quadrupole_coupling_size_MHz": 0.197, "highest_NQR_line_MHz": 0.151}, "H2": {"Vzz_1e21_V_per_m2": 2.87, "asymmetry": 0.04, "isotope": "2H", "quadrupole_coupling_size_MHz": 0.199, "highest_NQR_line_MHz": 0.151}, "H3": {"Vzz_1e21_V_per_m2": 2.83, "asymmetry": 0.07, "isotope": "2H", "quadrupole_coupling_size_MHz": 0.196, "highest_NQR_line_MHz": 0.151}, "H4": {"Vzz_1e21_V_per_m2": 2.8, "asymmetry": 0.06, "isotope": "2H", "quadrupole_coupling_size_MHz": 0.194, "highest_NQR_line_MHz": 0.148}, "H5": {"Vzz_1e21_V_per_m2": 2.84, "asymmetry": 0.05, "isotope": "2H", "quadrupole_coupling_size_MHz": 0.197, "highest_NQR_line_MHz": 0.15}, "H6": {"Vzz_1e21_V_per_m2": 2.71, "asymmetry": 0.01, "isotope": "2H", "quadrupole_coupling_size_MHz": 0.187, "highest_NQR_line_MHz": 0.141}, "H7": {"Vzz_1e21_V_per_m2": 2.75, "asymmetry": 0.02, "isotope": "2H", "quadrupole_coupling_size_MHz": 0.19, "highest_NQR_line_MHz": 0.143}, "H8": {"Vzz_1e21_V_per_m2": 2.64, "asymmetry": 0.02, "isotope": "2H", "quadrupole_coupling_size_MHz": 0.182, "highest_NQR_line_MHz": 0.138}, "H9": {"Vzz_1e21_V_per_m2": 2.92, "asymmetry": 0.07, "isotope": "2H", "quadrupole_coupling_size_MHz": 0.202, "highest_NQR_line_MHz": 0.155}, "H10": {"Vzz_1e21_V_per_m2": 2.74, "asymmetry": 0.01, "isotope": "2H", "quadrupole_coupling_size_MHz": 0.189, "highest_NQR_line_MHz": 0.142}, "H11": {"Vzz_1e21_V_per_m2": 2.75, "asymmetry": 0.01, "isotope": "2H", "quadrupole_coupling_size_MHz": 0.19, "highest_NQR_line_MHz": 0.143}, "H12": {"Vzz_1e21_V_per_m2": 2.76, "asymmetry": 0.04, "isotope": "2H", "quadrupole_coupling_size_MHz": 0.191, "highest_NQR_line_MHz": 0.145}, "H13": {"Vzz_1e21_V_per_m2": 2.79, "asymmetry": 0.06, "isotope": "2H", "quadrupole_coupling_size_MHz": 0.193, "highest_NQR_line_MHz": 0.147}, "H14": {"Vzz_1e21_V_per_m2": 2.85, "asymmetry": 0.03, "isotope": "2H", "quadrupole_coupling_size_MHz": 0.197, "highest_NQR_line_MHz": 0.15}, "H15": {"Vzz_1e21_V_per_m2": 2.54, "asymmetry": 0.03, "isotope": "2H", "quadrupole_coupling_size_MHz": 0.175, "highest_NQR_line_MHz": 0.133}, "H16": {"Vzz_1e21_V_per_m2": 2.83, "asymmetry": 0.06, "isotope": "2H", "quadrupole_coupling_size_MHz": 0.196, "highest_NQR_line_MHz": 0.15}, "O1": {"Vzz_1e21_V_per_m2": -22.1, "asymmetry": 0.69, "isotope": "17O", "quadrupole_coupling_size_MHz": 13.7, "highest_NQR_line_MHz": 3.8}, "O2": {"Vzz_1e21_V_per_m2": -22.3, "asymmetry": 0.67, "isotope": "17O", "quadrupole_coupling_size_MHz": 13.8, "highest_NQR_line_MHz": 3.86}, "O3": {"Vzz_1e21_V_per_m2": -17.7, "asymmetry": 0.24, "isotope": "17O", "quadrupole_coupling_size_MHz": 11.0, "highest_NQR_line_MHz": 3.25}, "N": {"Vzz_1e21_V_per_m2": -2.51, "asymmetry": 0.13, "isotope": "14N", "quadrupole_coupling_size_MHz": 1.24, "highest_NQR_line_MHz": 0.97}, "Cl": {"Vzz_1e21_V_per_m2": 34.7, "asymmetry": 0.11, "Vzz_axis": "towards a neighbouring C", "isotope": "35Cl", "quadrupole_coupling_size_MHz": 68.5, "highest_NQR_line_MHz": 34.3}}}, "structure": {"cell": {"a": 11.062, "b": 6.2, "c": 12.587, "beta": 114.32}, "sites": [["C", "2a", 0.0216, 0, 0.173], ["C", "2a", 0.0316, 0.1578, 0.7686], ["C", "2a", 0.0728, 0.3623, 0.8163], ["C", "2a", 0.0986, 0.5885, 0.2641], ["C", "2a", 0.1521, 0.935, 0.2065], ["C", "2a", 0.158, 0.8135, 0.5583], ["C", "2a", 0.1885, 0.728, 0.25], ["C", "2a", 0.1815, 0.6249, 0.6218], ["C", "2a", 0.2155, 0.4387, 0.8595], ["C", "2a", 0.2593, 0.8981, 0.5325], ["C", "2a", 0.2775, 0.4601, 0.9934], ["C", "2a", 0.2906, 0.242, 0.0515], ["C", "2a", 0.2988, 0.291, 0.8219], ["C", "2a", 0.3054, 0.5217, 0.6606], ["C", "2a", 0.3371, 0.3321, 0.7351], ["C", "2a", 0.3511, 0.0893, 0.8903], ["C", "2a", 0.3781, 0.0911, 0.0177], ["C", "2a", 0.3808, 0.7951, 0.5642], ["C", "2a", 0.4024, 0.6056, 0.6272], ["H", "2a", -0.0069, 0.1618, 0.1387], ["H", "2a", 0.0631, 0.8942, 0.529], ["H", "2a", 0.1008, 0.0491, 0.7549], ["H", "2a", 0.13, 0.4314, 0.303], ["H", "2a", 0.102, 0.5554, 0.6395], ["H", "2a", 0.192, 0.1712, 0.0261], ["H", "2a", 0.2163, 0.5682, 0.0194], ["H", "2a", 0.2158, 0.5996, 0.824], ["H", "2a", 0.2254, 0.0439, 0.2008], ["H", "2a", 0.3343, 0.2622, 0.1462], ["H", "2a", 0.3753, 0.535, 0.0214], ["H", "2a", 0.377, 0.9251, 0.0465], ["H", "2a", 0.4066, 0.2183, 0.7252], ["H", "2a", 0.4559, 0.862, 0.5399], ["H", "2a", 0.4809, 0.1494, 0.062], ["H", "2a", 0.4965, 0.5226, 0.6527], ["O", "2a", 0.1291, 0.1912, 0.4436], ["O", "2a", 0.3255, 0.1742, 0.4455], ["O", "2a", 0.3772, 0.9312, 0.8453], ["N", "2a", 0.2366, 0.1008, 0.4695], ["Cl", "2a", 0.3514, 0.6438, 0.2893]], "relaxed_in": "r²SCAN+rVV10", "starting_structure": "a measured one from the Crystallography Open Database"}, "ground_state": {"method": "r²SCAN+rVV10", "program": "dft", "energy_above_hull_meV_per_atom": 310, "magnetic_order": "none"}, "notes_on_the_results": {"notes": ["Among the atoms of Cl, Vzz lies along 2 different directions.", "By Löwdin's projections, Cl's p orbital along the axis of Vzz holds 1.28 electrons, and the two across it 1.94 each on average. These counts move charge from anions to cations, so they compare only between sites with like neighbours, and to about 0.03 electron. In our tests such counts followed large changes of a gradient, but not always those of about 10%.", "Where the asymmetry is near 1, Vzz's sign and axis say little.", "The remaining notes are on the crystal's structure and ground state.", "Its volume ends 6% smaller than in the measured structure from which it began. The calculation leaves out thermal and zero-point expansion."]}, "run_times": {"this_property": ["r²SCAN+rVV10 single point with electric field gradients (80 atoms, 54 k-points): 37 s on 16 vCPUs (AMD EPYC).", "r²SCAN+rVV10 single point (80 atoms, 54 k-points): 42 s on 16 vCPUs (AMD EPYC).", "Together these used 21 vCPU-minutes."]}}